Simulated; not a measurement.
{"formula": "NiScON", "space_group": "P4/mmm", "property": "band gap", "method": {"name": "HSE06, without phonons or spin–orbit coupling", "program": "dft", "known_error": "In our tests on 44 magnetic insulators of 3d metals, HSE06 missed the measured gap, mostly an edge of absorption, by 0.7 eV on average, and was usually too wide."}, "notes": ["Whether the gap is direct is judged in the zone of the magnetic cell, which is twice as large as the crystal's primitive cell and folds its bands.", "The remaining notes are on the crystal's structure and ground state.", "r²SCAN can choose the wrong magnetic order, or give one to a crystal that really has none."], "structure": {"cell": {"a": 3.103, "c": 4.241}, "sites": [["Ni", "1a", 0, 0, 0], ["Sc", "1d", 0.5, 0.5, 0.5], ["O", "1c", 0.5, 0.5, 0], ["N", "1b", 0, 0, 0.5]], "relaxed_in": "r²SCAN", "starting_structure": "a calculated one from the Open Quantum Materials Database"}, "values": {"band_gap_eV": 2.08, "gap_type": "direct", "least_direct_gap_eV": 2.08}, "ground_state": {"method": "r²SCAN", "program": "dft", "energy_above_hull_meV_per_atom": 252, "band_gap_eV": 0.67, "magnetic_order": "antiferromagnetic"}, "run_times": {"this_property": ["HSE06 single point with band energies (8 atoms, 105 k-points, bands at 4 k-points, spin-polarised): 22 s on 16 vCPUs (AMD EPYC)."]}}